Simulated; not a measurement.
{"formula": "CaH2", "space_group": "P6_3/mmc", "property": "point defect", "of": {"defect": "Ca vacancy"}, "method": {"name": "r²SCAN supercell at one k-point, searched from several starting structures in PBEsol, corrected for its size, and set against HSE06's band edges", "program": "VASP 6.6.1, with our DFT code for the band edges and the permittivity, and pydefect 0.10.1 for the correction"}, "notes": ["Charges from +2 to −2 were calculated, in a supercell of 84 atoms whose images lie 10.0 Å apart. There, at one mean-value k-point, away from Γ, VASP relaxed twelve defect structures with PBEsol, and then, with r²SCAN, the best at each charge that the defect held. A relaxation stops, often at its first step in the second functional, once it is predicted to gain under 4 meV more in the first or 8 meV in the second, and that gain is counted. One that runs out of steps may have up to 50 meV left. The size correction (after Kumagai and Oba) uses a static permittivity of 16 to 56 by axis.", "The remaining notes are on the crystal's structure and ground state.", "A real form can lie above another if it is made at high pressure or temperature. DFT can also misrank two forms, as r²SCAN puts rutile above anatase, and hcp Co above bcc.", "The gap in r²SCAN is typically 20 to 30% too narrow, by our tests."], "caution": "Some of these results are doubtful; see the notes after them.", "structure": {"cell": {"a": 3.798, "c": 5.334}, "sites": [["Ca", "2c", "1/3", "2/3", 0.25], ["H", "2a", 0, 0, 0], ["H", "2d", "1/3", "2/3", 0.75]], "relaxed_in": "r²SCAN", "starting_structure": "a calculated one from the Materials Project"}, "values": {"stable_charges": null, "transition_levels": null, "formation_energy_with_fermi_level_at_valence_band_top_eV": null, "formation_energy_with_fermi_level_in_mid_gap_eV": null}, "ground_state": {"method": "r²SCAN", "program": "our DFT code", "energy_above_hull_meV_per_atom": 61, "magnetic_order": "none"}, "notes_on_the_results": {"notes": ["The band edges are HSE06's, by our DFT code, 1.5 eV apart. Aligned by the mean electrostatic potential, HSE06's valence-band top lies 0.22 eV below r²SCAN's, and its conduction-band bottom 0.18 eV above r²SCAN's, whose gap is 1.10 eV with the supercell's settings. Unless it is said below, a deep level stays put while those edges move, so its depth changes by that edge's shift.", "The defect's levels aren't settled, since at a charge of 0 and −2 the whole cell rearranged. Started from the same rearrangement, the perfect supercell falls by 0.84 eV in PBEsol, so at the search's rough settings the crystal itself isn't stable.", "These further numbers aren't settled. States at a charge of 0 and −2 aren't counted, since the whole cell rearranged. If they are counted, then by r²SCAN's own states, at 0 and −2, (0/−2) lies 0.25 eV above the valence-band top. A rearranged cell's energy may include the 0.84 eV that the perfect supercell gains too. The formation energy in mid-gap is then 0.47 eV, under the conditions of growth that favour the defect most.", "The remaining notes are on the crystal's structure and ground state.", "The crystal lies 61 meV per atom above another structure of this formula, a measured one (COD 4103660) in space group Pnma."], "on_the_method": {"known_error": "This sort of defect wasn't checked systematically, but donors' levels deeper than 0.1 eV were 0.4 eV from measured ones on average, and anion vacancies' 0.6 eV; formation energies were 0.5 eV off for Schottky and Frenkel pairs, nearly all in halides, and a like calculation of neutral oxygen vacancies was 0.8 eV off."}}, "run_times": {"this_property": ["Our DFT code, r²SCAN single point, 2 runs (6 atoms): 6 s (180 k-points) and 7 s (700 k-points) on 4 vCPUs (Intel Xeon).", "Our DFT code, HSE06 single point with band energies (6 atoms, 245 k-points, bands at 2 k-points): 13 s on 16 vCPUs (Intel Xeon).", "Our DFT code, r²SCAN single point with band energies (6 atoms, 384 k-points, bands at 4 k-points): 5 s on 4 vCPUs (Intel Xeon).", "Our DFT code, r²SCAN DFPT Γ-point phonons, permittivity and Born charges with their ground state (6 atoms, 245 k-points, further k-points of its own for the field's response): 31 s on 4 vCPUs (Intel Xeon).", "pydefect, finite-size charge corrections, 5 runs: 2 to 3 s each on 4 vCPUs (AMD EPYC), summing to 12 s.", "Its runs, timed or not, include those on the perfect crystal, and any on an element, but not those behind its hull of competing phases."]}}